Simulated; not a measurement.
{"formula": "CuAgAu14", "space_group": "Amm2", "property": "relaxed structure and formation energy", "method": {"name": "r²SCAN", "program": "dft", "known_error": "On alloys and other crystals with few anions or none in our tests, it missed measured formation enthalpies by 0.05 eV per atom and volumes by 1.5% on average. Its competing phases and elements may have used any of our builds. Put on one zero, their energies agreed within 0.13 meV per atom in nine of ten, but about one magnetic run in fifty ended in another state."}, "notes": ["A learned potential took the relaxation's first steps, and DFT finished it. No distortion of lower symmetry was looked for, except any that an order of spins or orbitals brings, so the crystal may be unstable against one.", "The values with spin–orbit coupling rest on a further run, with no atom moved. All the others leave it out.", "The hull is built from a list of measured and predicted phases of these elements, in the same method. Most of those were relaxed by a learned potential and then loosely by DFT, which in a few left the potential's cell as it was.", "In our tests the cohesive energies of 22 transition metals missed by 0.4 eV per atom on average, and a compound carries its elements' errors in proportion.", "The states at the Fermi level are averaged over about 0.1 eV.", "A label such as Au1 counts that element's sites, in the structure's order.", "The formation energy is relative to fcc Cu, fcc Ag and fcc Au.", "Our list of phases has no other structure of this formula, so none was compared."], "values": {"formation_energy_eV_per_atom": -0.006, "energy_above_hull_meV_per_atom": 19, "cohesive_energy_eV_per_atom": 3.42, "band_gap_eV": 0.0, "states_at_fermi_level_per_eV_per_atom": 0.22, "unenhanced_sommerfeld_coefficient_mJ_per_K2_per_mol_of_atoms": 0.51, "density_g_per_cm3": 17.65, "volume_Å3_per_atom": 17.22, "magnetic_order": "none", "formation_energy_with_spin_orbit_eV_per_atom": -0.007, "band_gap_with_spin_orbit_eV": 0.0, "states_at_fermi_level_with_spin_orbit_per_eV_per_atom": 0.21, "dimensions_of_bonding": 3, "is_polar": true, "nearest_neighbours_Å": {"Cu–Au": 2.83, "Au–Au": 2.85, "Ag–Au": 2.87}, "neighbours": {"Cu": "10 Au at 2.83 to 2.91 Å and 2 Ag at 2.89 Å [anticuboctahedron]", "Ag": "10 Au (4 at 2.87, 2 at 2.88 and 4 at 2.89 Å) and 2 Cu at 2.89 Å [anticuboctahedron]", "Au1, Au2 and Au6": "12 Au at 2.87 to 2.98 Å [anticuboctahedron]", "Au3": "1 Cu at 2.83 Å and 11 Au at 2.85 to 2.98 Å [cuboctahedron]", "Au4": "11 Au at 2.88 to 2.92 Å and 1 Ag at 2.89 Å [cuboctahedron]", "Au5": "8 Au at 2.85 to 2.91 Å, 2 Cu at 2.86 and 2.91 Å and 2 Ag at 2.88 and 2.89 Å [anticuboctahedron]", "Au7": "10 Au at 2.85 to 2.98 Å, 1 Cu at 2.85 Å and 1 Ag at 2.87 Å [cuboctahedron]"}, "lowest_mixture_of_other_formulas": [{"formula": "AgAu8", "space_group": "I4/mmm", "share_of_atoms": 0.562, "formation_energy_eV_per_atom": -0.028, "structure_is_from": "Alexandria"}, {"formula": "Au", "share_of_atoms": 0.25}, {"formula": "CuAu2", "space_group": "I4/mmm", "share_of_atoms": 0.188, "formation_energy_eV_per_atom": -0.046, "structure_is_from": "Alexandria"}], "energy_above_that_mixture_meV_per_atom": 19}, "structure": {"cell": {"a": 9.548, "b": 5.779, "c": 9.986}, "sites": [["Cu", "2a", 0, 0, 0], ["Ag", "2a", 0, 0, 0.5031], ["Au", "2b", 0.5, 0, 0.3312], ["Au", "2b", 0.5, 0, 0.8324], ["Au", "4c", 0.241, 0, 0.1643], ["Au", "4c", 0.25, 0, 0.6664], ["Au", "4d", 0, 0.2482, 0.7526], ["Au", "4e", 0.5, 0.2486, 0.0813], ["Au", "8f", 0.2434, 0.2478, 0.918]], "relaxed_in": "r²SCAN", "before_relaxation": {"source": "a calculated one from the Alexandria database", "space_group": "Amm2", "cell": {"a": 9.521, "b": 6.031, "c": 9.964}, "sites": [["Cu", "2a", 0, 0, 0], ["Ag", "2a", 0, 0, 0.4986], ["Au", "2b", 0.5, 0, 0.3457], ["Au", "2b", 0.5, 0, 0.845], ["Au", "4c", 0.2423, 0, 0.1705], ["Au", "4c", 0.2501, 0, 0.6698], ["Au", "4d", 0, 0.2467, 0.7491], ["Au", "4e", 0.5, 0.2474, 0.095], ["Au", "8f", 0.2435, 0.2455, 0.9227]]}}, "notes_on_the_results": {"notes": ["No lower state came from starting with parallel spins."]}, "run_times": {"relaxation_and_ground_state": ["The learned potential PET-MAD, first guess at the structure, which DFT may not use (16 atoms): 17 s on 4 vCPUs (AMD EPYC).", "r²SCAN single point, 2 runs (16 atoms): 38 s (32 k-points, spin-polarised) and 51 s (120 k-points, light settings) on 4 vCPUs (Intel Xeon).", "r²SCAN single point, 3 runs (16 atoms): from 16 s (120 k-points, spin-polarised, light settings) to 71 s (864 k-points) on 16 vCPUs (Intel Xeon), summing to 1.9 min.", "r²SCAN relaxation, 2 runs (16 atoms): 43 s (144 k-points, 7 steps) and 2.4 min (864 k-points, 5 steps) on 16 vCPUs (Intel Xeon).", "r²SCAN single point with band energies (16 atoms, 180 k-points, bands at 154 k-points): 62 s on 16 vCPUs (Intel Xeon).", "r²SCAN single point with density of states (16 atoms, 75 k-points, 600-point k-mesh for the density of states): 25 s on 16 vCPUs (Intel Xeon).", "r²SCAN+SOC single point with density of states (16 atoms, 75 k-points, 600-point k-mesh for the density of states): 2.4 min on 16 vCPUs (Intel Xeon).", "Together these used 2.5 vCPU-hours."]}}